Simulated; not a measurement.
{"formula": "MnRhGa", "space_group": "P6_3/mmc", "property": "orbital make-up of the electronic states", "method": {"name": "r²SCAN, with Löwdin's projections of the states", "program": "our DFT code", "known_error": "In our tests on 61 crystals, our DFT code and VASP agreed within 0.05 eV on a centre and 1 point on a share nine times in ten, but another choice of orbitals often changes a share by 10 to 60% of itself, and typically moves a centre by 0.1 eV, or by 0.3 for an early metal's d and 0.7 for a metal's p."}, "notes": ["Our DFT code projects the states on free atoms' orbitals, made orthogonal by Löwdin's method, and our own script averages over energy, so counts and shares are approximate.", "A shell's centre is the mean energy of the middle 80% of its filled states, over all its element's atoms, and its marks are the means around their 10% and 90% points. Its count includes its share of the bonds, so a formally empty shell has one too.", "Energies are from the Fermi level, and states are counted down to −12 eV, or −17 for Ga 4s and Ga 4p. A shell may have gaps between its marks, so its centre is a mean and needn't be a level. Weight in a distant band can pull a mark far out, and the centre too.", "Densities of states are of both spins, and are converged to about 5%, except beside narrow peaks and in dips. Those at the Fermi level are averaged over about 0.1 eV, so beside a steep edge they take in its tail.", "The rest of the states lies in shells that aren't named, such as most elements' outer s, or in no orbital, as between the atoms. Most metals' empty p shells aren't projected on, so their neighbours' counts and shares take in part of that weight.", "The remaining notes are on the crystal's structure and ground state.", "r²SCAN can give a metal moments that are too large, or that the real one lacks, and can choose the wrong order.", "r²SCAN's large moments on Mn made several metals' volumes over 5% too large in our tests."], "caution": "The crystal's structure or ground state is in some doubt; see the notes after the results.", "values": {"filled_shells": {"Mn 3d": {"electrons_per_atom": 5.5, "centre_eV": -2.87, "lower_mark_eV": -4.6, "upper_mark_eV": -1.1}, "Rh 4d": {"electrons_per_atom": 8.5, "centre_eV": -2.68, "lower_mark_eV": -4.8, "upper_mark_eV": -1.0}, "Ga 4s": {"electrons_per_atom": 1.2, "centre_eV": -7.34, "lower_mark_eV": -9.0, "upper_mark_eV": -3.1}, "Ga 4p": {"electrons_per_atom": 2.4, "centre_eV": -3.57, "lower_mark_eV": -6.4, "upper_mark_eV": -0.6}}, "states_at_the_fermi_level_per_eV_per_atom": 0.39, "mean_states_per_eV_per_atom_in_ranges_from_the_fermi_level": {"−1.5 to 0 eV": 0.7, "−0.3 to 0 eV": 0.53, "0 to 0.3 eV": 0.33, "0 to 1.5 eV": 0.47}, "shares_at_the_fermi_level_percent": {"Rh 4d": 36, "Mn 3d": 27, "Ga 4p": 25, "Ga 4s": 3, "the rest": 10}, "states_at_the_fermi_level_per_eV_per_atom_of_its_element": {"Mn 3d": 0.31, "Rh 4d": 0.42, "Ga 4s": 0.031, "Ga 4p": 0.29}}, "structure": {"cell": {"a": 4.286, "c": 5.347}, "sites": [["Mn", "2a", 0, 0, 0], ["Rh", "2c", "1/3", "2/3", 0.25], ["Ga", "2d", "1/3", "2/3", 0.75]], "relaxed_in": "r²SCAN", "starting_structure": "a calculated one from the Alexandria database"}, "ground_state": {"method": "r²SCAN", "program": "our DFT code", "energy_above_hull_meV_per_atom": 8, "magnetic_order": "ferromagnetic", "kind_of_order_is_decided_in_this_method": false}, "notes_on_the_results": {"notes": ["Within 1.5 eV of the Fermi level the density of states, per eV and atom and averaged over about 0.1 eV, is highest (1.10) at −1.30 eV. Within 1.5 eV of the Fermi level it is lowest (0.32) at +0.20 eV.", "The remaining notes are on the crystal's structure and ground state.", "The magnetic order is undecided, since the lowest states are too close to rank with confidence."]}, "run_times": {"this_property": ["Our DFT code, r²SCAN single point with density of states (6 atoms, 700 k-points, 3,888-point k-mesh for the density of states, spin-polarised): 20 s on 16 vCPUs (AMD EPYC)."]}}